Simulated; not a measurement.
{"series": "Responses to fields and strains: HfO2 with 2n Y on cation sites and n anion vacancies, in a cell of 32 formula units, with the dopants in quasi-random arrangement 2, stress-free", "what_changes": "the number n", "about": "These values are gathered from the members' own records, and the series may have further members that aren't given here. A pair of members is compared in the methods that have both. The methods disagree on it if two put it in opposite orders, each by more than any stated margin, and it's otherwise too close to tell if one is within that margin. Signs are counted likewise. A percentage is null where the mean size is within the margin. Agreement between methods doesn't show that they're right.", "quantities": [{"quantity": "the polar phase's mean static permittivity", "methods_and_checks": ["DFT, for one domain at 0 K, from structures that the learned potential PET-MAD proposed. Each functional has its own relaxations. Against measurements, the static permittivity of stress-free cells in r²SCAN+rVV10 had errors of −31 to +145% (8 values) in HfO2 and its alloys and −11 to +27% (6 values) in ZrO2 and its alloys."], "members": [{"member": "n = 0 (Hf32O64)", "r²SCAN+rVV10": 20.9, "r²SCAN": 21.6, "PBEsol": 22.3, "LDA": 21.1, "HSE06": 20.8}, {"member": "n = 1 (Hf30Y2O63)", "r²SCAN+rVV10": 21.3, "r²SCAN": 22.0, "PBEsol": 22.6, "LDA": 21.4, "HSE06": 21.2}, {"member": "n = 2 (Hf28Y4O62)", "note": "In LDA and HSE06 the polar cell lies 26 to 37% of the way from the pure phase to the tetragonal phase, so its piezoelectric constants can be far from an undistorted one's. Of two searches for the stress-free polar phase, before any neutral vacancy was added, the less distorted cell was kept, which lay 23% of the way to another phase or variant. The other, at 37%, was 10 meV per formula unit lower in r²SCAN+rVV10.", "r²SCAN+rVV10": 24.1, "r²SCAN": 24.0, "PBEsol": 25.5, "LDA": 24.3, "HSE06": 23.9}], "agreement": {"margin": 0.2, "all methods": {"on_each_member's_sign": {"agree": 3, "disagree": 0}, "on_each_pair's_order": {"agree": 3, "disagree": 0}}, "r²SCAN against r²SCAN+rVV10": {"on_each_member's_sign": {"agree": 3, "disagree": 0}, "on_each_pair's_order": {"agree": 3, "disagree": 0}, "mean_difference": 0.433, "mean_absolute_difference_as_percent_of_the_mean_size": 2.3, "mean_absolute_difference_in_changes_between_members_as_percent_of_their_mean_size": 25.0}, "PBEsol against r²SCAN+rVV10": {"on_each_member's_sign": {"agree": 3, "disagree": 0}, "on_each_pair's_order": {"agree": 3, "disagree": 0}, "mean_difference": 1.37, "mean_absolute_difference_as_percent_of_the_mean_size": 6.2, "mean_absolute_difference_in_changes_between_members_as_percent_of_their_mean_size": 3.1}, "LDA against r²SCAN+rVV10": {"on_each_member's_sign": {"agree": 3, "disagree": 0}, "on_each_pair's_order": {"agree": 3, "disagree": 0}, "mean_difference": 0.167, "mean_absolute_difference_as_percent_of_the_mean_size": 0.8, "mean_absolute_difference_in_changes_between_members_as_percent_of_their_mean_size": 3.1}, "HSE06 against r²SCAN+rVV10": {"on_each_member's_sign": {"agree": 3, "disagree": 0}, "on_each_pair's_order": {"agree": 3, "disagree": 0}, "mean_difference": -0.133, "mean_absolute_difference_as_percent_of_the_mean_size": 0.6, "mean_absolute_difference_in_changes_between_members_as_percent_of_their_mean_size": 3.1}}}, {"quantity": "the polar phase's e33, in C/m²", "methods_and_checks": ["DFT, for one domain at 0 K, from structures that the learned potential PET-MAD proposed. Each functional has its own relaxations. Signs are for an axis along the polarisation, as counted from the fluorite structure. This quantity wasn't checked against measurements in HfO2 or ZrO2."], "members": [{"member": "n = 0 (Hf32O64)", "r²SCAN+rVV10": -1.4, "r²SCAN": -1.27, "PBEsol": -1.34, "LDA": -1.47, "HSE06": -1.3}, {"member": "n = 1 (Hf30Y2O63)", "r²SCAN+rVV10": -1.36, "r²SCAN": -1.23, "PBEsol": -1.27, "LDA": -1.41, "HSE06": -1.21}, {"member": "n = 2 (Hf28Y4O62)", "note": "In LDA and HSE06 the polar cell lies 26 to 37% of the way from the pure phase to the tetragonal phase, so its piezoelectric constants can be far from an undistorted one's. Of two searches for the stress-free polar phase, before any neutral vacancy was added, the less distorted cell was kept, which lay 23% of the way to another phase or variant. The other, at 37%, was 10 meV per formula unit lower in r²SCAN+rVV10.", "r²SCAN": -0.83, "PBEsol": -0.83, "LDA": -0.32, "HSE06": -0.65}]}, {"quantity": "the polar phase's d33 with its plane clamped, in pm/V", "methods_and_checks": ["DFT, for one domain at 0 K, from structures that the learned potential PET-MAD proposed. Each functional has its own relaxations. Signs are for an axis along the polarisation, as counted from the fluorite structure. This quantity wasn't checked against measurements in HfO2 or ZrO2."], "members": [{"member": "n = 0 (Hf32O64)", "r²SCAN+rVV10": -3.42, "r²SCAN": -3.1, "PBEsol": -3.42, "LDA": -3.64, "HSE06": -3.11}, {"member": "n = 1 (Hf30Y2O63)", "r²SCAN+rVV10": -3.43, "r²SCAN": -3.09, "PBEsol": -3.34, "LDA": -3.56, "HSE06": -3.0}, {"member": "n = 2 (Hf28Y4O62)", "note": "In LDA and HSE06 the polar cell lies 26 to 37% of the way from the pure phase to the tetragonal phase, so its piezoelectric constants can be far from an undistorted one's. Of two searches for the stress-free polar phase, before any neutral vacancy was added, the less distorted cell was kept, which lay 23% of the way to another phase or variant. The other, at 37%, was 10 meV per formula unit lower in r²SCAN+rVV10.", "r²SCAN": -2.15, "PBEsol": -2.24, "LDA": -0.64, "HSE06": -1.63}]}, {"quantity": "the tetragonal phase's mean static permittivity", "methods_and_checks": ["DFT, for one domain at 0 K, from structures that the learned potential PET-MAD proposed. Each functional has its own relaxations. Against measurements, the static permittivity of stress-free cells in r²SCAN+rVV10 had errors of −31 to +145% (8 values) in HfO2 and its alloys and −11 to +27% (6 values) in ZrO2 and its alloys."], "members": [{"member": "n = 0 (Hf32O64)", "r²SCAN+rVV10": 79.6, "r²SCAN": 122.1, "PBEsol": 85.4, "LDA": 56.2, "HSE06": 81.3}, {"member": "n = 1 (Hf30Y2O63)", "note": "In r²SCAN and HSE06 the tetragonal cell has distorted with the cell's own period, and only 38 to 46% of the Hf and Zr that could have eight bonds keep them. That can halve its permittivity. The other methods are in a less distorted form. In r²SCAN+rVV10 the tetragonal cell would deform if it were wholly free, so its permittivity is only that of a held cell. The other methods weren't tested for that. The tetragonal phase's ions don't respond linearly to fields of ±1 MV/cm in r²SCAN+rVV10, so its linear values may hold only for much smaller ones.", "PBEsol": 153.6, "LDA": 53.3, "HSE06": 27.3}, {"member": "n = 2 (Hf28Y4O62)", "note": "In r²SCAN+rVV10, r²SCAN and PBEsol the tetragonal cell has distorted with the cell's own period, and only 43 to 62% of the Hf and Zr that could have eight bonds keep them. That can halve its permittivity. The other methods are in a less distorted form. In r²SCAN+rVV10 the tetragonal cell would deform if it were wholly free, so its permittivity is only that of a held cell. The other methods weren't tested for that. The tetragonal phase's ions don't respond linearly to fields of ±1 MV/cm in r²SCAN+rVV10, so its linear values may hold only for much smaller ones.", "PBEsol": 39.6, "LDA": 33.0}]}, {"quantity": "the monoclinic phase's mean static permittivity", "methods_and_checks": ["DFT, for one domain at 0 K, from structures that the learned potential PET-MAD proposed. Each functional has its own relaxations. Against measurements, the static permittivity of stress-free cells in r²SCAN+rVV10 had errors of −31 to +145% (8 values) in HfO2 and its alloys and −11 to +27% (6 values) in ZrO2 and its alloys."], "members": [{"member": "n = 0 (Hf32O64)", "r²SCAN+rVV10": 17.3, "r²SCAN": 17.6, "PBEsol": 18.2, "LDA": 17.5, "HSE06": 17.0}, {"member": "n = 1 (Hf30Y2O63)", "r²SCAN+rVV10": 17.0, "r²SCAN": 17.4, "PBEsol": 17.9, "LDA": 17.1, "HSE06": 16.7}, {"member": "n = 2 (Hf28Y4O62)", "r²SCAN+rVV10": 16.8, "r²SCAN": 17.2, "PBEsol": 17.7, "LDA": 16.8, "HSE06": 16.6}], "agreement": {"margin": 0.2, "all methods": {"on_each_member's_sign": {"agree": 3, "disagree": 0}, "on_each_pair's_order": {"agree": 1, "disagree": 0, "too_close_to_tell": 2}}, "r²SCAN against r²SCAN+rVV10": {"on_each_member's_sign": {"agree": 3, "disagree": 0}, "on_each_pair's_order": {"agree": 1, "disagree": 0, "too_close_to_tell": 2}, "mean_difference": 0.367, "mean_absolute_difference_as_percent_of_the_mean_size": 2.2, "mean_absolute_difference_in_changes_between_members_as_percent_of_their_mean_size": 20.0}, "PBEsol against r²SCAN+rVV10": {"on_each_member's_sign": {"agree": 3, "disagree": 0}, "on_each_pair's_order": {"agree": 2, "disagree": 0, "too_close_to_tell": 1}, "mean_difference": 0.9, "mean_absolute_difference_as_percent_of_the_mean_size": 5.3, "mean_absolute_difference_in_changes_between_members_as_percent_of_their_mean_size": 0.0}, "LDA against r²SCAN+rVV10": {"on_each_member's_sign": {"agree": 3, "disagree": 0}, "on_each_pair's_order": {"agree": 2, "disagree": 0, "too_close_to_tell": 1}, "mean_difference": 0.1, "mean_absolute_difference_as_percent_of_the_mean_size": 0.6, "mean_absolute_difference_in_changes_between_members_as_percent_of_their_mean_size": 40.0}, "HSE06 against r²SCAN+rVV10": {"on_each_member's_sign": {"agree": 3, "disagree": 0}, "on_each_pair's_order": {"agree": 2, "disagree": 0, "too_close_to_tell": 1}, "mean_difference": -0.267, "mean_absolute_difference_as_percent_of_the_mean_size": 1.6, "mean_absolute_difference_in_changes_between_members_as_percent_of_their_mean_size": 20.0}}}]}